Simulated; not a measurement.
{"formula": "CaMg14Zr", "space_group": "P-6m2", "property": "Bader charges", "method": {"name": "r²SCAN, with Bader's analysis of the density", "program": "our DFT code", "known_error": "In our tests on over 100 crystals, our DFT code's and VASP's mean charges of an element differed by 0.01 e in the median, and by about 0.3 e at most, in perchlorates, where our DFT code's match a calculation with all the electrons."}, "notes": ["Sites are numbered by element in the order of the structure's list, and are given only where an element's atoms differ by 0.05 e or more.", "A Bader charge is not an oxidation state: in a salt it's usually smaller, and in an alloy it also counts how the atoms share the space.", "Our own script averages the atoms' charges, and gives any maximum of the density on a bond between two like atoms of a non-metal or metalloid to those atoms.", "Electrons between the atoms, as in an electride, count as an atom's unless the density has a maximum there."], "caution": "The crystal's structure or ground state is in some doubt; see the notes after the results.", "structure": {"cell": {"a": 6.515, "c": 10.268}, "sites": [["Ca", "1a", 0, 0, 0], ["Mg", "2h", "1/3", "2/3", 0.2476], ["Mg", "3j", 0.5041, 0.4959, 0], ["Mg", "3k", 0.5014, 0.4986, 0.5], ["Mg", "6n", 0.8331, 0.1669, 0.2583], ["Zr", "1b", 0, 0, 0.5]], "relaxed_in": "r²SCAN", "starting_structure": "a calculated one from the Alexandria database"}, "values": {"mean_charges_e": {"Ca": 1.14, "Mg": 0.33, "Zr": -5.71}, "charges_of_unlike_sites_e": {"Mg1": 0.44, "Mg2": -0.65, "Mg3": 0.81, "Mg4": 0.53}, "mean_basin_volumes_Å3": {"Ca": 16.1, "Mg": 19.8, "Zr": 83.4}}, "ground_state": {"method": "r²SCAN", "program": "our DFT code", "energy_above_hull_meV_per_atom": 65, "magnetic_order": "none"}, "notes_on_the_results": {"notes": ["The remaining notes are on the crystal's structure and ground state.", "Learned potentials relaxed some other structures of this formula and put them higher, and DFT didn't calculate them, so one may still be lower."]}, "run_times": {"this_property": ["Our DFT code, r²SCAN single point with Bader charges (16 atoms, 700 k-points): 26 s on 16 vCPUs (Intel Xeon)."]}}